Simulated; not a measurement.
{"formula": "Ho3NiGe2", "space_group": "Pnma", "property": "electric field gradients and quadrupole couplings", "method": {"name": "r²SCAN", "program": "our DFT code", "known_error": "In our tests on 74 crystals, none a known magnet or with a U, 83 quadrupole couplings lay typically 10% from the measured ones, but small ones can be far off, and in four salts with nearly degenerate d orbitals Fe's Mössbauer splittings were mostly 1.6 to 3 times too large."}, "notes": ["The gradients are for atoms at rest. Vzz is the tensor's principal value of largest size. A coupling is the size of eQVzz/h, for the isotope's tabulated quadrupole moment Q (Stone, IAEA, INDC(NDS)-0833, 2021). A site's number counts its element's sites in the structure's order.", "The gradient at Ni is less sure than the known error says. In our repeats of gradients over 0.3 × 10²¹ V/m² that passed our other checks, our DFT code's and VASP's sizes differed by over a quarter at 17 of 48 sites of Ni and 12 of 44 of Ir, against 4% of all others.", "The gradients are those of the magnetic state, whose order, uneven filling of the orbitals or slight distortion can give a site a gradient or an asymmetry that the structure's symmetry forbids. Where it makes a site's atoms differ, the largest is given. An NQR line leaves out the hyperfine field of that order, which would split it.", "In our tests on five metals of lanthanides with 4f in the core, each relaxed in both codes, our DFT code's and VASP's gradients at atoms other than the lanthanide and Pt differed by up to a quarter, and small ones and their asymmetries by more.", "Any hyperfine field from the 4f moments of Ho is left out.", "The remaining notes are on the crystal's structure and ground state.", "Ho is calculated as trivalent, with its 4f electrons held in the core, so their moment and levels are left out. Its PAW file is pslibrary's, regenerated with an added f projector that was set by agreement with VASP."], "caution": "Some of these results are doubtful; see the notes after them.", "structure": {"cell": {"a": 11.28, "b": 4.129, "c": 11.184}, "sites": [["Ho", "4c", 0.0583, 0.25, 0.1272], ["Ho", "4c", 0.2204, 0.25, 0.8027], ["Ho", "4c", 0.3806, 0.25, 0.056], ["Ni", "4c", 0.1282, 0.25, 0.3666], ["Ge", "4c", 0.3071, 0.25, 0.4959], ["Ge", "4c", 0.4822, 0.25, 0.8126]], "relaxed_in": "r²SCAN", "starting_structure": "a calculated one from the Materials Project"}, "values": {"sites": {"Ho1": {"Vzz_1e21_V_per_m2": null}, "Ho2": {"Vzz_1e21_V_per_m2": null}, "Ho3": {"Vzz_1e21_V_per_m2": null}, "Ni": {"Vzz_1e21_V_per_m2": 7.95, "asymmetry": 0.41, "isotope": "61Ni", "quadrupole_coupling_size_MHz": 31.1, "highest_NQR_line_MHz": 16.0}, "Ge1": {"Vzz_1e21_V_per_m2": 4.38, "asymmetry": 0.97, "isotope": "73Ge", "quadrupole_coupling_size_MHz": 20.8, "highest_NQR_line_MHz": 3.18}, "Ge2": {"Vzz_1e21_V_per_m2": 2.32, "asymmetry": 0.62, "Vzz_axis": "along b", "isotope": "73Ge", "quadrupole_coupling_size_MHz": 11.0, "highest_NQR_line_MHz": 1.78}}}, "ground_state": {"method": "r²SCAN", "program": "our DFT code", "energy_above_hull_meV_per_atom": 0, "magnetic_order_without_4f_moments": "ferromagnetic", "kind_of_order_is_decided_in_this_method": false}, "notes_on_the_results": {"notes": ["In 10²¹ V/m², Vzz comes out as −5.97 (asymmetry 0.93) at Ho1, +10.9 (asymmetry 0.97) at Ho2 and +9.25 (asymmetry 0.32) at Ho3. That isn't given as a value, since the 4f electrons are frozen as a round shell, which leaves out their own gradient.", "By Löwdin's projections, Ge1's p orbital along the axis of Vzz holds 1.11 electrons, and the two across it 1.13 each on average; Ge2's p orbital along the axis of Vzz holds 1.10 electrons, and the two across it 1.15 each on average. These counts move charge from anions to cations, so they compare only between sites with like neighbours, and to about 0.03 electron. In our tests an imbalance of under 0.2 electron followed the gradient poorly.", "At Ni, a coarser mesh of k-points may change the gradient by up to a quarter, or by 0.04 × 10²¹ V/m² where it is small.", "Where the asymmetry is near 1, Vzz's sign and axis say little.", "The remaining notes are on the crystal's structure and ground state.", "The magnetic order is undecided, since a rougher run with opposed spins, which are slight within the atomic spheres, ended near or below parallel spins and wasn't followed up. DFT often gives a metal weak moments, outside its 4f shells, that the real one lacks, so this one's may not be real. In the real crystal, ordered 4f spins can induce such weak moments, and set their order."]}, "run_times": {"this_property": ["Our DFT code, r²SCAN single point with electric field gradients, 2 runs (24 atoms, spin-polarised): 2.4 min (192 k-points) and 3.3 min (352 k-points) on 16 vCPUs (AMD EPYC).", "Our DFT code, r²SCAN single point (24 atoms, 192 k-points, spin-polarised): 2.6 min on 16 vCPUs (AMD EPYC).", "Together these used 2.2 vCPU-hours."]}}